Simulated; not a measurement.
{"material": "amorphous B₂Hf₂O₇ on InAs", "family": "amorphous insulators on silicon, germanium and other cubic channels", "design": {"channel": "InAs", "host": "B", "guest": "Hf", "share": 0.5, "nitrogen": 0}, "what": "band alignment of amorphous B₂Hf₂O₇ and InAs(001), as the mean of 10 stacks", "method": "A stack is periodic, with two abrupt interfaces on InAs(001), and has no native oxide, interlayer, hydrogen or fixed charge. Both of the channel's faces end in In. The insulator has just enough extra anions to take the electrons of the faces' cut bonds. The insulator was melted and quenched between the faces by the learned potential PET-MAD, with every mass set to 25 u, under restraints that keep the channel whole, its back bonds free of anions, the anions apart and the film unpolarised. Then r²SCAN relaxed it for up to about eight steps at one k-point, with the channel's inner planes held, and lined up the two sides by the potentials at their atoms. The insulator's edges are medians over 6 cells of the glass alone, which PET-MAD quenched and r²SCAN relaxed. They are from PBE0 with 1/ε∞ of exact exchange, in one snapshot of PET-MAD's zero-point and 300 K vibrations. The channel's edges are HSE06's at r²SCAN's lattice, with the valence edge raised as spin–orbit coupling raises r²SCAN's. The code is our DFT code, but for the channel's lattice and spin–orbit shift and the glass's ε∞, which are VASP's. The optical permittivity is from r²SCAN in VASP.", "check_against_measurements": {"summary": "This method failed its check, against internal photoemission from one group on 12 channels and photoemission from seven groups on silicon. Between channels, a change in the insulator's conduction edge over the channel's valence edge was 0.68 eV off (root mean square), where 0.5 was allowed and predicting no change gives 0.70. A change of insulator was 0.69 eV off for electrons, against 0.64, and 0.87 for holes, against 0.92. Without silica, both were about twice as far off as predicting no change. Against internal photoemission, the conduction edges of insulators other than silica lay 0.5 eV too low on silicon, on average, and 0.5 eV too high on germanium. Barriers for holes were 0.7 eV too high on average, and Al₂O₃'s and HfO₂'s on silicon 0.9 to 2.3 eV too high. Nine of the alloy channels weren't compared, SiGe among them. The channel's gap, which the barrier for electrons subtracts, is unchecked, as are the density, the permittivity and the bonds.", "properties": {}}, "caveats": ["The potential feels no long-range field, and it sets where the ions near the interface end up, and so the interface's dipole. Melting eight pairs again in r²SCAN moved their mean barriers by up to 0.7 eV, and the standard errors leave that out.", "A stack has a gap if r²SCAN gives it over 0.3 eV at its one k-point. The others are averaged in, and the mean is unsound if they are the majority.", "By our own rule, a cell is partly crystallised if its cations' strongest Bragg peak is over half a perfect crystal's. Glassy ones have 0.15 to 0.4 of it, and some lie between.", "The hybrid's gaps of these glasses can miss those of real films by about 2 eV either way. Silica's is 9.9 eV against a measured 8.9 (Afanas'ev and Stesmans, 2000)."], "percent_of_stacks_with_a_gap": 100.0, "channel_gap_ev": 0.236, "values": {"electron_barrier_ev": 4.048, "hole_barrier_ev": 3.04, "insulator_gap_ev": 7.323, "density_g_cm3": 5.603, "optical_permittivity": 3.046}, "standard_errors_of_sampling": {"electron_barrier_ev": 0.13, "hole_barrier_ev": 0.094, "insulator_gap_ev": 0.133, "density_g_cm3": 0.103, "optical_permittivity": 0.043}, "standard_deviation_between_stacks_ev": 0.26, "with_the_glass_edges_from": {"r2scan": {"electron_barrier_ev": 3.156, "hole_barrier_ev": 1.555}, "hse06": {"electron_barrier_ev": 3.558, "hole_barrier_ev": 2.298}, "dielectric_dependent_pbe0_at_rest": {"electron_barrier_ev": 4.186, "hole_barrier_ev": 3.208}}, "partly_crystallised_but_counted_with_the_rest": {"stacks": "0 of 10", "cells_of_the_glass": "0 of 6"}, "definitions": "The barrier for holes is the channel's valence edge less the insulator's, and that for electrons is the insulator's conduction edge less the channel's. By our own rule, the glass's valence edge passes over one filled level for every 20 anions, which in oxides usually puts it 0.2 to 0.7 eV under the highest, and with nitrogen can put it further. Its conduction edge passes over up to as many empty levels that are spread over fewer than ten atoms.", "run_times": ["r²SCAN and HSE06 on the channel's crystal in our DFT code (8 atoms): 52 s on 16 vCPUs (AMD EPYC).", "melt, quench and vibrations of the glass with PET-MAD, 6 runs (110 atoms): 899 to 1,088 s each on 4 vCPUs (Intel Xeon).", "r²SCAN relaxation of the glass in our DFT code, 6 runs (110 atoms): 247 to 1,365 s each on 16 vCPUs (AMD EPYC, Intel Xeon).", "levels of the glass in our DFT code, once with HSE06 and twice with dielectric-dependent PBE0, 6 runs (110 atoms): 320 to 625 s each on 16 vCPUs (AMD EPYC, Intel Xeon).", "melt and quench of the insulator on the channel with PET-MAD, 10 runs (265 atoms): 1,028 to 1,504 s each on 16 vCPUs (AMD EPYC).", "r²SCAN relaxation of the stack in our DFT code, 10 runs (265 atoms): 371 to 854 s each on 16 vCPUs (AMD EPYC, Intel Xeon)."]}